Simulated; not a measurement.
{"formula": "LiY4Ru3", "space_group": "P4/mmm", "property": "relaxed structure and formation energy", "method": {"name": "r²SCAN", "program": "dft", "known_error": "On alloys and other crystals with few anions or none in our tests, it missed measured formation enthalpies by 0.05 eV per atom and volumes by 1.5% on average. Its competing phases and elements may have used any of our builds. Put on one zero, their energies agreed within 0.13 meV per atom in nine of ten, but about one magnetic run in fifty ended in another state."}, "notes": ["A learned potential took the relaxation's first steps, and DFT finished it. No distortion of lower symmetry was looked for, except any that an order of spins or orbitals brings, so the crystal may be unstable against one.", "The hull is built from a list of measured and predicted phases of these elements, in the same method. Most of those were relaxed by a learned potential and then loosely by DFT, which in a few left the potential's cell as it was.", "In our tests the cohesive energies of 22 transition metals missed by 0.4 eV per atom on average, and a compound carries its elements' errors in proportion.", "The states at the Fermi level are averaged over about 0.1 eV.", "A label such as Ru1 counts that element's sites, in the structure's order.", "The formation energy is relative to bcc Li, hcp Y (ferromagnetic in r²SCAN, unlike the real metal; the moments lower that metal by about 40 meV per Y atom) and hcp Ru.", "Our list of phases has no other structure of this formula, so none was compared."], "values": {"formation_energy_eV_per_atom": -0.29, "energy_above_hull_meV_per_atom": 0, "cohesive_energy_eV_per_atom": 4.91, "band_gap_eV": 0.0, "states_at_fermi_level_per_eV_per_atom": 0.4, "unenhanced_sommerfeld_coefficient_mJ_per_K2_per_mol_of_atoms": 0.94, "density_g_per_cm3": 6.81, "volume_Å3_per_atom": 20.29, "magnetic_order": "none", "dimensions_of_bonding": 3, "is_polar": false, "nearest_neighbours_Å": {"Y–Ru": 2.93, "Li–Y": 3.02}, "neighbours": {"Li": "8 Y at 3.02 Å and 6 Ru (4 at 3.42 and 2 at 3.47 Å)", "Y": "6 Ru (4 at 2.93 and 2 at 3.02 Å), 2 Li at 3.02 Å and 6 Y (1 at 3.32, 4 at 3.42 and 1 at 3.62 Å)", "Ru1": "8 Y at 2.93 Å, 4 Ru at 3.42 Å and 2 Li at 3.47 Å", "Ru2": "8 Y at 3.02 Å, 4 Li at 3.42 Å and 2 Ru at 3.47 Å", "Ru3": "8 Y at 2.93 Å and 6 Ru (4 at 3.42 and 2 at 3.47 Å)"}, "lowest_mixture_of_other_formulas": [{"formula": "Y3Ru2", "space_group": "I4/mmm", "share_of_atoms": 0.781, "formation_energy_eV_per_atom": -0.331, "structure_is_by_analogy": true}, {"formula": "Li", "share_of_atoms": 0.125}, {"formula": "YRu2", "space_group": "P6_3/mmc", "share_of_atoms": 0.094, "formation_energy_eV_per_atom": -0.314, "structure_is_from": "the Materials Project"}], "energy_above_that_mixture_meV_per_atom": -2}, "structure": {"cell": {"a": 4.838, "c": 6.936}, "sites": [["Li", "1a", 0, 0, 0], ["Y", "4i", 0, 0.5, 0.261], ["Ru", "1b", 0, 0, 0.5], ["Ru", "1c", 0.5, 0.5, 0], ["Ru", "1d", 0.5, 0.5, 0.5]], "relaxed_in": "r²SCAN", "before_relaxation": {"source": "a calculated one from the Alexandria database", "space_group": "P4/mmm", "cell": {"a": 4.862, "c": 6.969}, "sites": [["Li", "1a", 0, 0, 0], ["Y", "4i", 0, 0.5, 0.2608], ["Ru", "1b", 0, 0, 0.5], ["Ru", "1c", 0.5, 0.5, 0], ["Ru", "1d", 0.5, 0.5, 0.5]]}}, "notes_on_the_results": {"notes": ["The relaxed crystal is itself among the listed phases, one from Alexandria.", "No lower state came from starting with parallel spins."]}, "run_times": {"relaxation_and_ground_state": ["The learned potential PET-MAD, first guess at the structure, which DFT may not use (8 atoms): 16 s on 4 vCPUs (AMD EPYC).", "r²SCAN single point, 5 runs (8 atoms): from 7 s (192 k-points, light settings) to 15 s (500 k-points) on 4 vCPUs (Intel Xeon), summing to 59 s.", "r²SCAN relaxation (8 atoms, 256 k-points, 3 steps): 16 s on 4 vCPUs (Intel Xeon).", "r²SCAN single point with band energies (8 atoms, 256 k-points, bands at 149 k-points): 12 s on 4 vCPUs (Intel Xeon).", "Together these used 6.9 vCPU-minutes."]}}